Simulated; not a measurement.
{"formula": "BaSrEuBiO6", "space_group": "P-1", "property": "magnetic ground state among collinear orders", "method": {"name": "r²SCAN", "program": "dft", "known_error": "On compounds whose moments are Eu's in our tests, it told rightly whether a magnet has a net moment or is an antiferromagnet in 40 of 65, gave a net moment to 25 of the 51 antiferromagnets, and gave moments to all 6 that have no magnetic order. Its competing phases and elements may have used any of our builds. Put on one zero, their energies agreed within 0.13 meV per atom in nine of ten, but about one magnetic run in fifty ended in another state."}, "notes": ["The moments are spins alone, and a site's is that within a sphere whose radius is about 0.4 of its atom's shortest bond.", "A label such as Eu1 counts that element's sites, in the structure's order.", "The values with spin–orbit coupling rest on a further run, with no atom moved and the spins started along c. All the others leave it out.", "r²SCAN puts Eu's filled 4f levels too high, which narrows the gap of a compound of divalent Eu or closes it, and its volume can be 5% too small. It also binds trivalent Eu too weakly, by about 0.6 eV for each Eu atom beyond its usual error, in our test against measurement.", "Beside the open 4f shell of trivalent Ce, Eu or Yb, the gap in r²SCAN usually opens at the 4f levels, and was 4 to 8 times too narrow in our tests on five oxides."], "caution": "Some of these results are doubtful; see the notes after them.", "values": {"magnetic_order": "ferromagnetic", "kind_of_order_is_decided_in_this_method": true, "net_moment_μB_per_formula_unit": 6.0, "magnetisation_T": 0.44, "site_moments_μB": {"Eu1": 5.91, "Eu2": 5.92}, "with_spin_orbit": {"sizes_of_spin_moments_μB": {"Eu": 5.89}, "net_spin_moment_μB_per_formula_unit": 5.98}, "without_it_on_the_same_k_points": {"sizes_of_spin_moments_μB": {"Eu": 5.91}, "net_spin_moment_μB_per_formula_unit": 6.0}, "list_of_orders": [{"order": "parallel spins", "energy_meV_per_magnetic_atom": 0}, {"order": "spins opposed in half of the Eu1–Eu2 pairs at 6.06 Å and none of the Eu1–Eu1 pairs at 6.07 Å", "energy_meV_per_magnetic_atom": 2.7}, {"order": "spins opposed in 1/3 of the Eu1–Eu2 pairs at 6.06 Å and half of the Eu1–Eu1 pairs at 6.07 Å", "energy_meV_per_magnetic_atom": 2.8}, {"order": "spins opposed in all of the Eu1–Eu2 pairs at 6.06 Å and none of the Eu1–Eu1 pairs at 6.07 Å", "energy_meV_per_magnetic_atom": 5.6}]}, "structure": {"cell": {"a": 6.065, "b": 6.079, "c": 8.562, "alpha": 90.18, "beta": 90.37, "gamma": 89.91}, "sites": [["Ba", "2i", 0.0058, 0.5247, 0.7495], ["Sr", "2i", 0.4912, 0.0334, 0.7514], ["Eu", "1a", 0, 0, 0], ["Eu", "1h", 0.5, 0.5, 0.5], ["Bi", "1b", 0, 0, 0.5], ["Bi", "1e", 0.5, 0.5, 0], ["O", "2i", 0.0882, 0.0047, 0.2611], ["O", "2i", 0.2106, 0.2695, 0.5393], ["O", "2i", 0.2274, 0.2911, 0.9686], ["O", "2i", 0.272, 0.7931, 0.5481], ["O", "2i", 0.302, 0.7795, 0.9508], ["O", "2i", 0.4323, 0.5417, 0.2394]], "relaxed_in": "r²SCAN", "starting_structure": "a calculated one from the Materials Project"}, "ground_state": {"method": "r²SCAN", "program": "dft", "energy_above_hull_meV_per_atom": 12}, "notes_on_the_results": {"notes": ["By their coarse meshes of k-points, the list's energies can be several meV off.", "Its Eu has a moment of about 6 μB, which marks it as trivalent, or nearly so. The real trivalent ion has no moment in its ground state, since its orbital moment, which is left out here, cancels its spin. r²SCAN also puts its one empty majority-spin 4f level at or just above the Fermi level, which closes any real gap or makes it far too narrow.", "This is the lowest state found from 13 collinear starts. The list's distances and energies, per Eu, are from rougher runs with fewer k-points, on the structure relaxed from parallel spins. With the full k-points, and relaxed only where that promised a gain, the best other state (spins opposed in 1/3 of the Eu1–Eu2 pairs at 6.06 Å and half of Eu1–Eu1 at 6.07 Å) lies 2.7 meV per Eu higher. The list leaves out further states, from +3.5 up."]}}